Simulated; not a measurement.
{"formula": "Au2InGaSe4", "space_group": "I-4", "property": "electric field gradients and quadrupole couplings", "method": {"name": "r²SCAN+rVV10", "program": "dft", "known_error": "These runs use's own PAW data, which differ from the ground state's."}, "notes": ["The gradients are for atoms at rest. Vzz is the tensor's principal value of largest size. A coupling is the size of eQVzz/h, for the isotope's tabulated quadrupole moment Q (Stone, IAEA, INDC(NDS)-0833, 2021). A site's number counts its element's sites in the structure's order.", "Spin–orbit coupling is left out, which can move the gradients at and beside Au and In. In our tests it moved some heavy elements' by next to nothing, and Bi's in Bi₂Se₃ by over half."], "caution": "Some of these results are doubtful; see the notes after them.", "values": {"sites": {"Au1": {"Vzz_1e21_V_per_m2": 0.65, "asymmetry": 0.0, "Vzz_axis": "along c", "isotope": "197Au", "quadrupole_coupling_size_MHz": 8.64, "highest_NQR_line_MHz": 4.32}, "Au2": {"Vzz_1e21_V_per_m2": 8.39, "asymmetry": 0.0, "Vzz_axis": "along c", "isotope": "197Au", "quadrupole_coupling_size_MHz": 111, "highest_NQR_line_MHz": 55.5}, "In": {"Vzz_1e21_V_per_m2": -1.71, "asymmetry": 0.0, "isotope": "115In", "quadrupole_coupling_size_MHz": 31.9, "highest_NQR_line_MHz": 5.31}, "Ga": {"Vzz_1e21_V_per_m2": -0.1, "asymmetry": 0.0, "isotope": "69Ga", "quadrupole_coupling_size_MHz": 0.415, "highest_NQR_line_MHz": 0.207}, "Se": {"Vzz_1e21_V_per_m2": -11.1, "asymmetry": 0.81}}}, "structure": {"cell": {"a": 5.954, "c": 11.577}, "sites": [["Au", "2a", 0, 0, 0], ["Au", "2c", 0, 0.5, 0.25], ["In", "2b", 0, 0, 0.5], ["Ga", "2d", 0, 0.5, 0.75], ["Se", "8g", 0.2359, 0.2607, 0.8687]], "relaxed_in": "r²SCAN+rVV10", "starting_structure": "a calculated one from the Alexandria database"}, "ground_state": {"method": "r²SCAN+rVV10", "program": "dft", "energy_above_hull_meV_per_atom": 114, "magnetic_order": "none"}, "notes_on_the_results": {"notes": ["By Löwdin's projections in the DFT code, Au1's d orbitals hold 9.80 electrons, and dxy + dx²−y² − (dxz + dyz)/2 − dz² is +0.01, with z along the axis of Vzz; Au2's d orbitals hold 9.81 electrons, and dxy + dx²−y² − (dxz + dyz)/2 − dz² is 0.00, with z along the axis of Vzz. These counts move charge from anions to cations, so they compare only between sites with like neighbours, and to about 0.03 electron. A positive imbalance makes Vzz more positive, but uneven p orbitals, which aren't counted, often outweigh it.", "The gradient at Au1 and Au2 is less sure than the known error says. Those of linear gold(I) were 11 to 38% too small, and those of square-planar gold(III) up to 1.9 mm/s off, most of all where the measured one is near zero.", "At In, Ga and Se, a coarser mesh of k-points may change the gradient by up to a quarter, or by 0.04 × 10²¹ V/m² where it is small.", "Where the asymmetry is near 1, Vzz's sign and axis say little.", "The remaining notes are on the crystal's structure and ground state.", "The ground state's bands, in r²SCAN+rVV10, touch or overlap only slightly, and that functional can close a real gap."]}, "run_times": {"this_property": ["r²SCAN+rVV10 single point with electric field gradients (8 atoms, 2,000 k-points): 2.4 min on 4 vCPUs (Intel Xeon).", "r²SCAN+rVV10 single point with electric field gradients on a coarser k-mesh as a check (8 atoms, 972 k-points): 86 s on 4 vCPUs (Intel Xeon).", "r²SCAN+rVV10 single point (8 atoms, 200 k-points): 38 s on 4 vCPUs (AMD EPYC).", "Together these used 18 vCPU-minutes."]}}